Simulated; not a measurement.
{"formula": "K4Br2ClF", "space_group": "Imma", "property": "spin–orbit splittings at the band edges", "method": {"name": "r²SCAN with spin–orbit coupling", "program": "dft", "known_error": "In our tests on 11 semiconductors with no atom heavier than tellurium, r²SCAN's split-off energies were typically 5% under the measured ones (in Carrier and Wei, arXiv:cond-mat/0403409), while its gaps are usually too narrow, and its spin splittings have had only one test against measurement (Sakano et al., arXiv:1205.3005)."}, "notes": ["The bands, and so the gap, were made self-consistent with spin–orbit coupling, with no atom moved.", "The crystal has an inversion, which with time reversal keeps every level twofold, so no band's spins are split.", "The remaining notes are on the crystal's structure and ground state.", "The gap of a halide in r²SCAN+rVV10 is typically 25 to 35% too narrow, by our tests."], "structure": {"cell": {"a": 8.723, "b": 8.748, "c": 12.318}, "sites": [["K", "8h", 0, 0.0307, 0.7461], ["K", "8i", 0.2418, 0.25, 0.5214], ["Br", "4a", 0, 0, 0], ["Br", "4c", 0.25, 0.25, 0.25], ["Cl", "4b", 0, 0, 0.5], ["F", "4d", 0.25, 0.25, 0.75]], "relaxed_in": "r²SCAN+rVV10", "starting_structure": "a calculated one from the Alexandria database"}, "values": {"r²SCAN_gap_without_the_coupling_eV": 4.84, "r²SCAN_gap_with_the_coupling_eV": 4.76, "valence_top_at": "Γ", "conduction_bottom_at": "Γ", "valence_spin_splitting_meV": 0, "valence_spin_splitting_coefficient_α_eV_Å": 0, "conduction_spin_splitting_meV": 0, "conduction_spin_splitting_coefficient_α_eV_Å": 0}, "ground_state": {"method": "r²SCAN+rVV10", "program": "dft", "energy_above_hull_meV_per_atom": 60, "magnetic_order": "none"}, "notes_on_the_results": {"notes": ["Without the coupling, neither edge is a threefold level that lies clear of the other bands, so no split-off energy is given."]}, "run_times": {"this_property": ["r²SCAN single point, 2 runs (16 atoms): 8 s (3×3×3 k-mesh) and 21 s (108 k-points) on 4 vCPUs (Intel Xeon).", "r²SCAN single point with band energies (16 atoms, 3×3×3 k-mesh, bands at 55 k-points): 14 s on 16 vCPUs (Intel Xeon).", "r²SCAN single point with band energies (16 atoms, 3×3×3 k-mesh, bands at 4 k-points): 10 s on 4 vCPUs (Intel Xeon).", "r²SCAN+SOC single point with band energies (16 atoms, 3×3×3 k-mesh, with a search for the band edges over many further k-points): 21 s on 16 vCPUs (Intel Xeon).", "Together these used 12 vCPU-minutes."]}}